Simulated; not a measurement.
{"formula": "FeRh2Ir9", "space_group": "P4/mmm", "property": "Bader charges", "method": {"name": "r²SCAN, with Bader's analysis of the density", "program": "our DFT code", "known_error": "In our tests on over 100 crystals, our DFT code's and VASP's mean charges of an element differed by 0.01 e in the median, and by about 0.3 e at most, in perchlorates, where our DFT code's match a calculation with all the electrons."}, "notes": ["Sites are numbered by element in the order of the structure's list, and are given only where an element's atoms differ by 0.05 e or more.", "A Bader charge is not an oxidation state: in a salt it's usually smaller, and in an alloy it also counts how the atoms share the space.", "Our own script averages the atoms' charges, and gives any maximum of the density on a bond between two like atoms of a non-metal or metalloid to those atoms.", "Electrons between the atoms, as in an electride, count as an atom's unless the density has a maximum there.", "The values leave out spin–orbit coupling.", "The remaining notes are on the crystal's structure and ground state.", "r²SCAN puts the magnetic metals Cr, Fe and Co too low in energy beside many of their compounds, so one that has been made can seem unstable, most of all where that element is among its competing phases.", "r²SCAN can give a metal moments that are too large, or that the real one lacks, and can choose the wrong order."], "values": {"mean_charges_e": {"Fe": 0.9, "Rh": 0.17, "Ir": -0.14}, "charges_of_unlike_sites_e": {"Ir1": -0.27, "Ir2": -0.05, "Ir3": -0.07, "Ir4": -0.18}, "mean_basin_volumes_Å3": {"Fe": 9.0, "Rh": 12.6, "Ir": 14.8}}, "structure": {"cell": {"a": 3.824, "c": 11.469}, "sites": [["Fe", "1a", 0, 0, 0], ["Rh", "2g", 0, 0, 0.3337], ["Ir", "1c", 0.5, 0.5, 0], ["Ir", "2e", 0, 0.5, 0.5], ["Ir", "2h", 0.5, 0.5, 0.3326], ["Ir", "4i", 0, 0.5, 0.165]], "relaxed_in": "r²SCAN", "starting_structure": "a calculated one from the Alexandria database"}, "ground_state": {"method": "r²SCAN", "program": "our DFT code", "energy_above_hull_meV_per_atom": 22, "magnetic_order": "antiferromagnetic"}, "run_times": {"this_property": ["Our DFT code, r²SCAN single point with Bader charges (24 atoms, 270 k-points, spin-polarised): 67 s on 16 vCPUs (AMD EPYC)."]}}